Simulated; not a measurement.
{"formula": "PdSe", "space_group": "P4_2/mbc", "property": "point defect", "of": {"defect": "O on Se's site", "site": ["Se", "8g", 0.4036, 0.9036, 0.25]}, "method": {"name": "HSE06 supercell at one k-point, with the atoms held where r²SCAN left them after a search in PBEsol, and corrected for its size", "program": "VASP 6.6.1, with our DFT code for the band gap and the permittivities, and pydefect 0.10.1 for the correction", "known_error": "This sort of defect wasn't checked systematically, but donors' levels deeper than 0.1 eV were 0.3 eV from measured ones on average, and anion vacancies' 0.5 eV."}, "notes": ["VASP then ran HSE06 on one of the defect's structures and on the perfect cell, with the atoms held. Those are the states that were stable in r²SCAN or might become so, and the hybrid hasn't tested any other charge. The valence-band top is the perfect cell's highest level, moved by r²SCAN's step from its k-point to the true top, and the gap of 0.9 eV is HSE06's by our DFT code.", "An electron that might trap itself beside it wasn't sought. Only the nearest neighbours are listed, so longer bonds may be left out."], "caution": "Some of these results are doubtful; see the notes after them.", "structure": {"cell": {"a": 11.688, "c": 7.057}, "sites": [["Pd", "8g", 0.1128, 0.6128, 0.25], ["Pd", "8h", 0.0448, 0.1303, 0], ["Pd", "8h", 0.2314, 0.3578, 0], ["Se", "8g", 0.4036, 0.9036, 0.25], ["Se", "16i", 0.1103, 0.823, 0.2245]], "relaxed_in": "r²SCAN", "starting_structure": "a measured one from the Crystallography Open Database"}, "values": {"host_band_gap_eV": 0.92, "stable_charges": [0], "transition_levels": []}, "ground_state": {"method": "r²SCAN", "program": "our DFT code", "energy_above_hull_meV_per_atom": 0, "magnetic_order": "none"}, "notes_on_the_results": {"notes": ["Charges from +2 to −2 were calculated, in a supercell of 96 atoms whose images lie 13.7 Å apart. There, at one mean-value k-point, away from Γ, VASP relaxed 16 defect structures with PBEsol, and then, with r²SCAN, the best at each charge that the defect held. A relaxation stops, often at its first step in the second functional, once it is predicted to gain under 4 meV more in the first or 8 meV in the second, and that gain is counted. One that runs out of steps may have up to 50 meV left. The size correction (after Kumagai and Oba) uses a static permittivity of 20 to 21 by axis, from our DFT code's perturbation theory with r²SCAN. That functional gives this crystal a direct gap of only 0.50 eV, so the permittivity is a rough one, from a coarse k-mesh that avoids the points of high symmetry. Of two sites it is on the one that is lowest at a charge of 0, by 0.39 eV in PBEsol. Its other charges were started only there, and on another site its levels may differ.", "The defect is neutral at every Fermi level, with no level found in the gap. No positive state was found to be stable in the gap. No negative state was found to be stable in the gap.", "Counting from the valence-band top, the study from r²SCAN's energies, in the same gap, has no level in the gap.", "At a charge of 0, it has 4 Pd at 2.16 to 2.25 Å, where Se had 4 Pd at 2.43 to 2.45 Å.", "Another form of this crystal is 1 meV per atom lower, so this one may be unstable to a distortion that this supercell can't hold.", "The remaining notes are on the crystal's structure and ground state.", "In r²SCAN, a gap as narrow as this crystal's is often half the real one, or less."]}, "run_times": {"this_property": ["Our DFT code, r²SCAN single point (48 atoms, 12 k-points): 3.4 min on 4 vCPUs (AMD EPYC 7R43).", "Our DFT code, HSE06 single point with band energies (48 atoms, 4 k-points, bands at 6 k-points): 9.0 min on 32 vCPUs (AMD EPYC).", "Our DFT code, HSE06 single point (48 atoms, 4 k-points): 3.1 min on 32 vCPUs (AMD EPYC).", "Our DFT code, r²SCAN single point with band energies (48 atoms, 36 k-points, bands at 4 k-points): 2.7 min on 4 vCPUs (Intel Xeon Platinum 8259CL).", "Our DFT code, r²SCAN DFPT permittivity and Born charges with their ground state (48 atoms, 8 k-points): 33 min on 16 vCPUs (AMD EPYC).", "Our DFT code, r²SCAN DFPT Γ-point phonons with their ground state (48 atoms, 8 k-points): 13 min on one H100 GPU.", "pydefect, finite-size charge corrections, 12 runs: 2 to 3 s each on 4 vCPUs (AMD EPYC), summing to 31 s.", "Its runs, timed or not, include those on the perfect crystal, and the semilocal search for the defect's structures."]}}